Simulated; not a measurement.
{"formula": "Ba6PtAu2Zn", "space_group": "R3", "property": "relaxed structure and formation energy", "method": {"name": "r²SCAN", "program": "our DFT code", "known_error": "On alloys and other crystals with few anions or none in our tests, it missed measured formation enthalpies by 0.05 eV per atom and volumes by 1.5% on average. Its competing phases and elements may have used any of our builds. Put on one zero, their energies agreed within 0.13 meV per atom in nine of ten, but about one magnetic run in fifty ended in another state."}, "notes": ["A learned potential took the relaxation's first steps, and DFT finished it. No distortion of lower symmetry was looked for, except any that an order of spins or orbitals brings, so the crystal may be unstable against one.", "The values with spin–orbit coupling rest on a further run, with no atom moved. All the others leave it out. In our tests on six compounds, our DFT code and VASP differed by 0.01 eV per atom on average in the coupling's effect on the formation energy.", "The hull is built from a list of measured and predicted phases of these elements, in the same method. Most of those were relaxed by a learned potential and then loosely by DFT, which in a few left the potential's cell as it was.", "In our tests the cohesive energies of 22 transition metals missed by 0.4 eV per atom on average, and a compound carries its elements' errors in proportion.", "The states at the Fermi level are averaged over about 0.1 eV.", "A label such as Ba1 counts that element's sites, in the structure's order.", "The formation energy is relative to bcc Ba, fcc Pt, fcc Au and hcp Zn.", "Our list of phases has no other structure of this formula, so none was compared."], "structure": {"cell": {"a": 8.17, "c": 22.769}, "sites": [["Ba", "9b", 0.004, 0.3239, 0], ["Ba", "9b", 0.0109, 0.6972, 0.8396], ["Pt", "3a", 0, 0, 0.9237], ["Au", "3a", 0, 0, 0.2531], ["Au", "3a", 0, 0, 0.7445], ["Zn", "3a", 0, 0, 0.4246]], "relaxed_in": "r²SCAN", "before_relaxation": {"source": "a calculated one from the Alexandria database", "space_group": "R3", "cell": {"a": 8.235, "c": 22.854}, "sites": [["Ba", "9b", 0.0013, 0.3215, 0], ["Ba", "9b", 0.0092, 0.6936, 0.8397], ["Pt", "3a", 0, 0, 0.9228], ["Au", "3a", 0, 0, 0.2542], ["Au", "3a", 0, 0, 0.7453], ["Zn", "3a", 0, 0, 0.4228]]}}, "values": {"formation_energy_eV_per_atom": -0.535, "energy_above_hull_meV_per_atom": 53, "cohesive_energy_eV_per_atom": 3.16, "band_gap_eV": 0.0, "states_at_fermi_level_per_eV_per_atom": 0.64, "unenhanced_sommerfeld_coefficient_mJ_per_K2_per_mol_of_atoms": 1.5, "density_g_per_cm3": 5.59, "volume_Å3_per_atom": 43.88, "magnetic_order": "none", "formation_energy_with_spin_orbit_eV_per_atom": -0.515, "band_gap_with_spin_orbit_eV": 0.0, "states_at_fermi_level_with_spin_orbit_per_eV_per_atom": 0.66, "dimensions_of_bonding": 3, "is_polar": true, "nearest_neighbours_Å": {"Ba–Pt": 3.15, "Ba–Au": 3.3, "Ba–Zn": 3.44}, "neighbours": {"Ba1": "1 Pt at 3.15 Å, 2 Au at 3.30 and 3.31 Å and 1 Zn at 3.45 Å", "Ba2": "1 Pt at 3.16 Å, 2 Au at 3.32 Å and 1 Zn at 3.44 Å", "Pt": "6 Ba (3 at 3.15 and 3 at 3.16 Å) [octahedron]", "Au1": "6 Ba (3 at 3.30 and 3 at 3.32 Å) [octahedron, angles 84 to 93°]", "Au2": "6 Ba (3 at 3.31 and 3 at 3.32 Å) [octahedron, angles 82 to 94°]", "Zn": "6 Ba (3 at 3.44 and 3 at 3.45 Å)"}, "shortest_distances_of_other_pairs_Å": {"Au–Zn": 3.91}, "lowest_mixture_of_other_formulas": [{"formula": "Ba3Au2", "space_group": "R-3", "share_of_atoms": 0.5, "formation_energy_eV_per_atom": -0.657, "structure_is_from": "the Materials Project"}, {"formula": "Ba3Pt", "space_group": "R-3", "share_of_atoms": 0.333, "formation_energy_eV_per_atom": -0.579, "structure_is_from": "our own calculations"}, {"formula": "BaZn5", "space_group": "Cmcm", "share_of_atoms": 0.1, "formation_energy_eV_per_atom": -0.26, "structure_is_from": "the Materials Project"}, {"formula": "Ba2PtZn", "space_group": "R3m", "share_of_atoms": 0.067, "formation_energy_eV_per_atom": -0.618, "structure_is_from": "Alexandria"}], "energy_above_that_mixture_meV_per_atom": 53}, "notes_on_the_results": {"notes": ["No lower state came from starting with parallel spins."]}, "run_times": {"relaxation_and_ground_state": ["The learned potential PET-MAD, first guess at the structure, which DFT may not use (10 atoms): 14 s on 4 vCPUs (AMD EPYC).", "Our DFT code, r²SCAN single point, 2 runs (10 atoms): 20 s (98 k-points, light settings) and 50 s (25 k-points, spin-polarised) on 4 vCPUs (AMD EPYC).", "Our DFT code, r²SCAN single point, 2 runs (10 atoms, 98 k-points, spin-polarised, light settings): 15 to 18 s each on 16 vCPUs (AMD EPYC).", "Our DFT code, r²SCAN relaxation, 2 runs (10 atoms): 13 s (6×6×6 k-mesh, 3 steps) and 22 s (100 k-points, 7 steps) on 16 vCPUs (AMD EPYC).", "Our DFT code, r²SCAN single point with band energies (10 atoms, 100 k-points, bands at 90 k-points): 20 s on 16 vCPUs (Intel Xeon).", "Our DFT code, r²SCAN single point with density of states (10 atoms, 50 k-points, 400-point k-mesh for the density of states): 17 s on 16 vCPUs (AMD EPYC).", "Our DFT code, r²SCAN+SOC single point with density of states (10 atoms, 50 k-points, 400-point k-mesh for the density of states): 61 s on 16 vCPUs (AMD EPYC).", "Together these used 50 vCPU-minutes."]}}